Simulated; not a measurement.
{"formula": "SrPt2In2", "space_group": "C2/m", "property": "optical response and colour of a metal", "method": {"name": "r²SCAN", "program": "dft", "known_error": "In our tests on 21 metals, its reflectance near 633 nm missed the measured one by 4 percentage points in the median, but by 19 to 28 in copper, TiN and AuAl₂, and in an earlier test by 38 in VN."}, "notes": ["The spectrum is that of independent particles, without local fields or spin–orbit coupling. The free electrons' damping isn't calculated, but taken as 0.1 eV. The transitions between bands are smeared by 0.1 eV, and their lifetimes, which would smooth peaks and dips, are left out.", "A reflectance is a flat surface's at normal incidence, and the colour is that of its mirror reflection in daylight. They and ε are means over polarisations. The film is free-standing and has that mean ε, and the sunlight is AM1.5G. The sphere is far smaller than the wavelength, and a value for a range is a mean over photon energy.", "The lowest plasmon is taken as the first energy at which ε₁ rises through zero with an ε₂ under 2, or under 5 if that zero is sharp. The strongest peak of energy loss can lie far higher. Over 8 eV ε₁ often grazes zero, so the plasmon can be many eV wide, and another zero could have counted. Its energy hasn't been tested against measurement."], "caution": "The crystal's structure or ground state is in some doubt; see the notes after the results.", "values": {"unscreened_plasma_energy_of_free_electrons_eV": 4.47, "least_unscreened_plasma_energy_over_polarisations_eV": 2.96, "polarisation_of_plasmon_and_onset": "in the direction in which the crystal conducts best", "lowest_plasmon_eV": 10.5, "interband_onset_eV": null, "reflectance_percent": {"450 nm": 50, "550 nm": 62, "633 nm": 64, "650 nm": 65}, "permittivity_at_633_nm": {"ε1": -9.2, "ε2": 15}, "interband_ε2": {"0.5 eV": 69, "0.75 eV": 61, "1 eV": 37, "1.25 eV": 28, "1.5 eV": 20, "2 eV": 15, "3 eV": 6.2, "5 eV": 4.9}, "plasmonic_quality_−ε1/ε2_at_633_nm": 0.6, "colour_CIELAB": {"L*": 82, "a*": 0, "b*": 10, "C*": 10}, "sunlight_absorbed_by_an_opaque_piece_percent": 35, "daylight_through_a_10_nm_film_percent": 33, "width_of_hyperbolic_range_eV": 0.0, "absorption_of_a_small_sphere_in_water_um2_per_um3": {"400 to 700 nm": 25, "700 to 1350 nm": 5.0}, "mean_interband_ε2_from_800_to_2500_nm": 42}, "structure": {"cell": {"a": 10.568, "b": 4.476, "c": 5.298, "beta": 107.39}, "sites": [["Sr", "2a", 0, 0, 0], ["Pt", "4i", 0.2649, 0, 0.8536], ["In", "4i", 0.348, 0, 0.4147]], "relaxed_in": "r²SCAN", "starting_structure": "a calculated one, made by putting other elements into a structure from the Materials Project or the Crystallography Open Database and relaxing it with the learned potential PET-OMat"}, "ground_state": {"method": "r²SCAN", "program": "dft", "energy_above_hull_meV_per_atom": 31, "magnetic_order": "none"}, "notes_on_the_results": {"notes": ["The free electrons' plasma energy is 4.47 eV (5.2 along b, 4.9 nearly perpendicular to the ab plane and 3.0 at 6° from a). The plasmon is given for light polarised in the direction in which the crystal conducts best. That polarisation's ε₁ first rises through zero at 5.30 eV, but with an ε₂ of 3.6 that is too damped to count as a plasmon. With such a loss a zero counts only if its width is under a fifth of its energy, and this one's width is 2.34 eV. The lowest zero that is sharp, or has little loss, is the plasmon at 10.50 eV.", "For light polarised in the direction in which the crystal conducts best, the ε₂ of the transitions between bands is already over 1 at 0.3 eV, the lowest energy that is looked at, so no onset is given. A clear window, in which it stays under 1 just above the plasmon, is looked for only where the plasmon lies under 5 eV.", "The absorption of a small sphere of it in water has no strong, clear peak between 0.5 and 5 eV, but rises to 84 μm² per μm³ by 5 eV. The sphere's plasmon needs ε₁ near −3.5 and a small ε₂.", "From 2.65 eV to 6.30 eV, ε₁ is negative for one polarisation and positive for another, and that is the widest of several such stretches. But to count as hyperbolic it has to be larger in size than ε₂ in both, and no such range is 0.05 eV wide. Within that stretch it comes nearest at 3.68 eV, where ε is −2.5 + 5.6i along b and 3.1 + 6.9i nearly perpendicular to the bc plane.", "The remaining notes are on the crystal's structure and ground state.", "The crystal lies 31 meV per atom above another structure of this formula, one from Alexandria in space group P2_1/m."]}, "run_times": {"this_property": ["r²SCAN single point with independent-particle optics (5 atoms, 480 k-points, 86 bands, k·p interpolation between the k-points): 98 s on 4 vCPUs (Intel Xeon)."]}}